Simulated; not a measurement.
{"formula": "AgAu2", "space_group": "Cmcm", "property": "relaxed structure and formation energy", "method": {"name": "r²SCAN", "program": "dft", "known_error": "On alloys and other crystals with few anions or none in our tests, it missed measured formation enthalpies by 0.05 eV per atom and volumes by 1.5% on average. Its competing phases and elements may have used any of our builds. Put on one zero, their energies agreed within 0.13 meV per atom in nine of ten, but about one magnetic run in fifty ended in another state."}, "notes": ["A learned potential took the relaxation's first steps, and DFT finished it. No distortion of lower symmetry was looked for, except any that an order of spins or orbitals brings, so the crystal may be unstable against one.", "The values with spin–orbit coupling rest on a further run, with no atom moved. All the others leave it out.", "The hull is built from a list of measured and predicted phases of these elements, in the same method. Most of those were relaxed by a learned potential and then loosely by DFT, which in a few left the potential's cell as it was.", "In our tests the cohesive energies of 22 transition metals missed by 0.4 eV per atom on average, and a compound carries its elements' errors in proportion.", "The states at the Fermi level are averaged over about 0.1 eV.", "A label such as Au1 counts that element's sites, in the structure's order.", "The formation energy is relative to fcc Ag and fcc Au."], "values": {"formation_energy_eV_per_atom": -0.063, "energy_above_hull_meV_per_atom": 3, "cohesive_energy_eV_per_atom": 3.3, "band_gap_eV": 0.0, "states_at_fermi_level_per_eV_per_atom": 0.25, "unenhanced_sommerfeld_coefficient_mJ_per_K2_per_mol_of_atoms": 0.58, "density_g_per_cm3": 15.94, "volume_Å3_per_atom": 17.42, "magnetic_order": "none", "formation_energy_with_spin_orbit_eV_per_atom": -0.06, "band_gap_with_spin_orbit_eV": 0.0, "states_at_fermi_level_with_spin_orbit_per_eV_per_atom": 0.26, "dimensions_of_bonding": 3, "is_polar": false, "nearest_neighbours_Å": {"Au–Au": 2.89, "Ag–Au": 2.9}, "neighbours": {"Ag": "10 Au (4 at 2.90, 4 at 2.91 and 2 at 2.92 Å) and 2 Ag at 2.91 Å [cuboctahedron]", "Au1": "6 Au (2 at 2.89, 2 at 2.91 and 2 at 2.92 Å) and 6 Ag (2 at 2.90 and 4 at 2.91 Å) [cuboctahedron]", "Au2": "4 Ag (2 at 2.90 and 2 at 2.92 Å) and 8 Au (6 at 2.91 and 2 at 2.92 Å) [cuboctahedron]"}, "lowest_mixture_of_other_formulas": [{"formula": "Ag2Au3", "space_group": "P4/m", "share_of_atoms": 0.556, "formation_energy_eV_per_atom": -0.071, "structure_is_from": "OQMD"}, {"formula": "AgAu3", "space_group": "Pm-3m", "share_of_atoms": 0.444, "formation_energy_eV_per_atom": -0.06, "structure_is_from": "the Materials Project"}], "energy_above_that_mixture_meV_per_atom": 3}, "structure": {"cell": {"a": 4.113, "b": 12.348, "c": 4.117}, "sites": [["Ag", "4c", 0, 0.0834, 0.25], ["Au", "4c", 0, 0.4177, 0.25], ["Au", "4c", 0, 0.7493, 0.25]], "relaxed_in": "r²SCAN", "before_relaxation": {"source": "a calculated one from the Alexandria database", "space_group": "Cmcm", "cell": {"a": 4.119, "b": 12.703, "c": 4.123}, "sites": [["Ag", "4c", 0, 0.0832, 0.25], ["Au", "4c", 0, 0.4175, 0.25], ["Au", "4c", 0, 0.7498, 0.25]]}}, "notes_on_the_results": {"notes": ["Another structure of this formula, one from Alexandria in space group Immm, lies 1 meV per atom above the crystal, which counts as a tie, and has nearly the same volume.", "No lower state came from starting with parallel spins."]}, "run_times": {"relaxation_and_ground_state": ["The learned potential PET-MAD, first guess at the structure, which DFT may not use (6 atoms): 12 s on 4 vCPUs (AMD EPYC).", "r²SCAN single point, 5 runs (6 atoms): from 8 s (120 k-points, spin-polarised) to 18 s (768 k-points) on 4 vCPUs (AMD EPYC), summing to 59 s.", "r²SCAN relaxation (6 atoms, 324 k-points, 5 steps): 16 s on 4 vCPUs (AMD EPYC).", "r²SCAN relaxation (6 atoms, 768 k-points, 5 steps): 10 s on 16 vCPUs (AMD EPYC).", "r²SCAN single point with band energies (6 atoms, 400 k-points, bands at 318 k-points): 6 s on 16 vCPUs (AMD EPYC).", "r²SCAN single point with density of states (6 atoms, 300 k-points, 2,400-point k-mesh for the density of states): 10 s on 16 vCPUs (AMD EPYC).", "r²SCAN+SOC single point with density of states (6 atoms, 300 k-points, 2,400-point k-mesh for the density of states): 29 s on 16 vCPUs (AMD EPYC).", "Together these used 20 vCPU-minutes."]}}